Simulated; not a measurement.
{"step": "cyclo[CH2CH2CH2CHCHCH]* → chd* + H*", "abbreviations": {"chd": "1,3-cyclohexadiene, C6H8"}, "face": "Mo₃Si(110)", "about": "Part of a network of reactions for the thermal atomic layer deposition of Mo3Si on itself. The slab was cut from the crystal at rev-vdW-DF2's lattice (a = 4.891 Å), and is 6.7 Å thick, with its lowest 44% of atoms held and Si outermost. In rev-vdW-DF2 it had the lowest surface energy of 15 endings of 5 low-index faces that aren't polar, each in its smallest cell, at chemical potentials midway between those of the film's equilibria with its two neighbouring solids. In rev-vdW-DF2's tests of this slab with Cl, CO and an adatom, a finer k-mesh than the energies' moved an energy of adsorption by up to 0.008 eV (0.5%), a wider cell (where the site was the same) by 0.005 eV (0.3%), and more held layers by 0.05 eV (3.1%), where the percentages are of those energies' mean size.", "method": "Plane-wave PAW DFT in our DFT code. rev-vdW-DF2 made the structures and vibrations, from starts that learned potentials proposed, and r²SCAN+rVV10, optB88-vdW and RPBE are single points on those structures. optB88-vdW is close kin to rev-vdW-DF2, so their agreement shows little, and RPBE has no dispersion, so it binds large fragments too weakly. A star marks what is adsorbed. Each fragment is alone in its cell on a clean face, where a film that grows is crowded and rough. Energies are electronic, with no zero-point energy unless they say so. The slab is Mo48Si24, with its lowest 32 atoms held, in a cell of 1.35 nm² by 25 Å, with a dipole correction. Its k-mesh is 2×2 shifted for structures and 3×3 shifted for energies, which are extrapolated from a Gaussian smearing of 0.2 eV. Each energy had a search for lower electronic states. rev-vdW-DF2's also tested for a magnet, and the other methods have spin only where it found one. Wavenumbers are with the slab held still, so by the reduced mass the stretch of a bond to one of its atoms is too low, by up to about half where that atom is much the lighter. Reactants and products are each at their lowest found, and apart, from runs that aren't among those timed here. Atoms count as bonded within 1.22 times the sum of their covalent radii plus 0.1 Å, and hollows of different stacking aren't told apart.", "search": "The learned potential PET-MAD began 18 scans and 40 guesses with the bonds half made, and refined the lowest, which it also tried at 24 other places. Another learned potential climbed from 32 copies of the lowest tops. DFT tried 3 of the lowest paths, and a lower one may exist. Moves between sites and conformers are taken to be faster than the step. One calculator jumped between all these structures, which is the likely cause of any warning on its trajectory's energy.", "known_errors": ["Against 15 barriers of small molecules on Ru, Rh, Ir and NiAl, derived from measurements (three are those of functionals that match molecular beams, one of them RPBE), the mean absolute error was 0.41 eV (46% of the mean size) in rev-vdW-DF2, 0.50 (55%) in r²SCAN+rVV10, 0.35 (39%) in optB88-vdW and 0.16 (18%) in RPBE. On average rev-vdW-DF2 put the 7 from the gas 0.56 eV (77%) too low, the 5 splittings on the surface 0.29 eV (31%) too low and the 3 recombinations 0.28 eV (22%) too high. In rev-vdW-DF2, 29 differences between them of over 0.2 eV (0.87 on average) were 58% off, and 86% had the right sign. So rev-vdW-DF2 missed our pass mark (0.2 eV and 25%, with differences under 50% off and 85% right in sign). RPBE met it. Trends between faces are barely tested. No measured case had a halogen, a precursor or a large ligand, or was on Mo or a silicide.", "A random 162 steps were searched again on PET-MAD alone, about three times as hard and from another seed. In rev-vdW-DF2 its top was over 0.1 eV lower (about 14% of a typical barrier) in 24, and that much higher in 11. Only 10 of the lower ones were converged saddles that lead to the products, and those were at most 0.5 eV lower.", "As a test of the program alone, VASP made r²SCAN+rVV10 single points on the same structures for 1099 steps of smaller fragments without spin. Its barriers differed from our DFT code's by a mean 0.004 eV (0.6% of their mean size), and by at most 0.03."], "outcome": "The top is a saddle that was converged on DFT's forces, with a negative curvature along its mode. DFT relaxations from its two sides gave the structures before and after it. Those could stop at 0.05 eV/Å, so either may be a shelf and no true minimum.", "top_above_the_reactants_eV": {"rev-vdW-DF2": 1.07, "r²SCAN+rVV10": 1.12, "optB88-vdW": 1.2, "RPBE": 1.3, "range": "0.23 eV, 20% of their mean size (0.13 eV without RPBE)"}, "reaction_energy_eV": {"rev-vdW-DF2": 0.45, "r²SCAN+rVV10": 0.47, "optB88-vdW": 0.52, "RPBE": 0.67, "range": "0.22 eV, 42% of their mean size (0.07 eV without RPBE)", "signs": "agree"}, "rates": {"about": "By transition-state theory, at kT/h over the highest in free energy of the top and the two sides, with no tunnelling, diffusion or count of equivalent paths. Where two fragments meet, a constant is per site, and is to be multiplied by both coverages. The adsorbate's atoms vibrate harmonically on a rigid slab, with imaginary modes and those under 50 cm⁻¹ raised to that, which understates the entropy of what is loosely bound.", "°C": [200, 300, 400], "forward": {"rev-vdW-DF2_zero_point_change_to_the_top_eV": -0.16, "rev-vdW-DF2_prefactor_over_the_top_at_300_°C_per_s": "3.8e+12", "log10_rate_constant_per_s": {"rev-vdW-DF2": [2.8, 4.6, 5.8], "r²SCAN+rVV10": [2.3, 4.2, 5.5], "optB88-vdW": [1.5, 3.5, 4.9], "RPBE": [0.5, 2.6, 4.1], "range": [2.3, 2.0, 1.7], "range_without_RPBE": [1.3, 1.1, 0.9]}}, "backward": {"rev-vdW-DF2_zero_point_change_to_the_top_eV": -0.04, "rev-vdW-DF2_prefactor_over_the_top_at_300_°C_per_s": "1.3e+13", "log10_rate_constant_per_s": {"rev-vdW-DF2": [6.8, 7.9, 8.8], "r²SCAN+rVV10": [6.6, 7.8, 8.6], "optB88-vdW": [6.2, 7.5, 8.4], "RPBE": [6.8, 8.0, 8.8], "range": [0.6, 0.5, 0.4], "range_without_RPBE": [0.6, 0.4, 0.4]}}}, "in_rev-vdW-DF2": {"apart": {"cyclo[CH2CH2CH2CHCHCH]*": "C to 1 Mo; C to 1 Si", "chd*": "C to 1 Si (×2)", "H*": "H to 3 Mo"}, "along_the_path": {"before": {"eV_against_the_top_on_the_structures_mesh": -0.44, "parting_C11–H13_Å": 1.13, "bonded": "C to 1 Mo (×2); C to 1 Si; H to 1 Mo"}, "top": {"eV_against_the_top_on_the_structures_mesh": 0.0, "parting_C11–H13_Å": 1.55, "bonded": "C to 1 Mo (×2); C to 1 Si; H to 1 Mo"}, "after": {"eV_against_the_top_on_the_structures_mesh": -0.3, "parting_C11–H13_Å": 2.32, "bonded": "C to 1 Mo (×3); C to 1 Si; H to 1 Mo and 1 Si"}}, "at_the_top": {"bonds_to_the_slab_Å": {"C1–Mo(s)": [2.29], "C3–Si(s)": [1.94], "C11–Mo(s)": [2.43], "H13–Mo(s)": [1.8]}, "own_bonds_Å": {"C1–C3": 1.51, "C3–C5": 1.54, "C5–C8": 1.54, "C8–C11": 1.55, "C1–C14": 1.43, "C11–C14": 1.48}, "bader_charge_e": -1.1, "bader_charges_e": {"C1": -0.2, "C3": -0.58, "C5": 0.05, "C8": 0.04, "C11": -0.17, "C14": -0.16}, "work_function_eV": {"clean": 4.7, "with_it": 4.03}, "d_band_centre_of_the_bonded_atoms_when_clean_eV": -0.28, "largest_move_of_a_slab_atom_Å": 0.18, "wavenumbers_cm-1": "936i 88 105 131 186 215 242 393 460 509 531 589 631 725 766 801 848 874 895 934 990 1022 1053 1074 1122 1131 1154 1193 1244 1270 1288 1312 1323 1376 1427 1439 1681 2823 2901 2930 2948 2962 2971 3001 3022", "structure_Å": "C1 0.00 0.00 1.73; H2 0.89 0.28 2.31; C3 -0.42 -1.45 1.74; H4 0.47 -2.10 1.85; C5 -1.43 -1.74 2.86; H6 -0.96 -1.46 3.82; H7 -1.67 -2.81 2.91; C8 -2.72 -0.92 2.66; H9 -3.20 -0.76 3.64; H10 -3.44 -1.51 2.07; C11 -2.50 0.46 2.00; H12 -3.04 1.25 2.54; H13 -3.73 0.66 1.09; C14 -1.10 0.91 1.83; H15 -0.88 1.90 2.23; Mo(s) 0.37 0.67 -0.43; Si(s) -1.22 -1.68 -0.02; Mo(s) -2.77 0.42 -0.41"}}, "run_times": ["a search for a fragment's poses with the learned potential PET-MAD (87 atoms): 672 s on 16 vCPUs (AMD EPYC).", "a search for a step's saddles with the learned potential PET-MAD (87 atoms): 2,113 s on 16 vCPUs (Intel Xeon).", "rev-vdW-DF2 search for a saddle and its ends in our DFT code, with the learned potential PET-MAD choosing the steps (87 atoms): 2,064 s on 16 vCPUs (Intel Xeon).", "rev-vdW-DF2 relaxation of a slab in our DFT code (72 atoms): 31 s on 16 vCPUs (AMD EPYC).", "rev-vdW-DF2 single point on a slab in our DFT code, with a search for lower electronic states, 3 runs (72 to 87 atoms): 15 to 1,208 s each on 16 vCPUs (AMD EPYC, Intel Xeon).", "r²SCAN+rVV10 single point on a slab in our DFT code, with a search for lower electronic states, 2 runs (72 to 87 atoms): 108 to 169 s each on 16 vCPUs (AMD EPYC).", "optB88-vdW single point on a slab in our DFT code, with a search for lower electronic states, 2 runs (72 to 87 atoms): 43 to 55 s each on 16 vCPUs (AMD EPYC).", "RPBE single point on a slab in our DFT code, with a search for lower electronic states, 2 runs (72 to 87 atoms): 35 to 82 s each on 16 vCPUs (AMD EPYC).", "searches for saddles and their ends with a learned potential, and not DFT (87 atoms): 14 s on one shared H100.", "rev-vdW-DF2 force constants of an adsorbate by finite differences in our DFT code, 3 runs (87 atoms): 1,065 to 1,739 s each on 16 vCPUs (Intel Xeon)."]}